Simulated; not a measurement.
{"formula": "KLiSrBr4", "space_group": "P2_1/m", "property": "spin–orbit splittings at the band edges", "method": {"name": "r²SCAN with spin–orbit coupling", "program": "dft", "known_error": "In our tests on 11 semiconductors with no atom heavier than tellurium, r²SCAN's split-off energies were typically 5% under the measured ones (in Carrier and Wei, arXiv:cond-mat/0403409), while its gaps are usually too narrow, and its spin splittings have had only one test against measurement (Sakano et al., arXiv:1205.3005)."}, "notes": ["The bands, and so the gap, were made self-consistent with spin–orbit coupling, with no atom moved.", "The crystal has an inversion, which with time reversal keeps every level twofold, so no band's spins are split.", "The remaining notes are on the crystal's structure and ground state.", "The gap of a halide in r²SCAN+rVV10 is typically 25 to 35% too narrow, by our tests."], "structure": {"cell": {"a": 7.088, "b": 7.183, "c": 8.843, "beta": 108.42}, "sites": [["K", "2e", 0.2508, 0.25, 0.4399], ["Li", "2e", 0.7302, 0.25, 0.808], ["Sr", "2e", 0.2716, 0.25, 0.943], ["Br", "2e", 0.9296, 0.25, 0.6301], ["Br", "2e", 0.9354, 0.25, 0.0895], ["Br", "4f", 0.4886, 0.5054, 0.7675]], "relaxed_in": "r²SCAN+rVV10", "starting_structure": "a calculated one from the Alexandria database"}, "values": {"r²SCAN_gap_without_the_coupling_eV": 4.9, "r²SCAN_gap_with_the_coupling_eV": 4.83, "valence_top_at": "Γ", "conduction_bottom_at": "Γ", "valence_spin_splitting_meV": 0, "valence_spin_splitting_coefficient_α_eV_Å": 0, "conduction_spin_splitting_meV": 0, "conduction_spin_splitting_coefficient_α_eV_Å": 0}, "ground_state": {"method": "r²SCAN+rVV10", "program": "dft", "energy_above_hull_meV_per_atom": 39, "magnetic_order": "none"}, "notes_on_the_results": {"notes": ["Without the coupling, neither edge is a threefold level that lies clear of the other bands, so no split-off energy is given."]}, "run_times": {"this_property": ["r²SCAN single point (14 atoms, 24 k-points): 5 s on 4 vCPUs (AMD EPYC).", "r²SCAN single point (14 atoms, 96 k-points): 18 s on 16 vCPUs (Intel Xeon).", "r²SCAN single point with band energies (14 atoms, 24 k-points, bands at 73 k-points): 19 s on 16 vCPUs (Intel Xeon).", "r²SCAN single point with band energies (14 atoms, 24 k-points, bands at 5 k-points): 15 s on 4 vCPUs (Intel Xeon).", "r²SCAN+SOC single point with band energies (14 atoms, 24 k-points, with a search for the band edges over many further k-points): 20 s on 16 vCPUs (Intel Xeon).", "Together these used 17 vCPU-minutes."]}}